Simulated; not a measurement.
{"formula": "AgMnH2Cl8", "space_group": "C2/m", "property": "effective masses", "method": {"name": "r²SCAN+U+rVV10 without spin–orbit coupling or phonons, as the bare bands' conductivity masses, averaged over each edge's carriers at 300 K", "program": "The DFT code and BoltzTraP2 26.3.1"}, "notes": ["A carrier's mass is the harmonic mean over directions.", "The distance to the next band is the least at one k-point, among the states within 0.1 eV of the edge.", "The moments are held in their order, which a real crystal may have lost at 300 K. Another order, even of nearly the same energy, can halve or double a heavy mass.", "Values are capped at 50 mₑ. A heavier mass is only rough, and the interpolation's noise can make it far too light.", "These masses can depend strongly on the U, and with the same U two codes differed by a quarter in one of our tests. Real carriers in such a crystal may hop as small polarons, which are left out.", "The remaining notes are on the crystal's structure and ground state.", "r²SCAN+U+rVV10 can choose the wrong magnetic order, or give one to a crystal that really has none."], "caution": "Some of these results are doubtful; see the notes after them.", "values": {"electron_mass_mₑ": 3.1, "electron_masses_by_direction_mₑ": {"along c": 1.1, "along b": 47, "along a": "over 50"}, "electron_density_of_states_mass_mₑ": 11, "effective_density_of_conduction_states_at_300_K_per_cm3": 8.6e+20, "distance_to_the_next_conduction_band_of_its_spin_eV": 0.25, "hole_mass_mₑ": 3.4, "hole_masses_by_direction_mₑ": {"along c": 1.5, "along b": 9.5, "along a": 11}, "hole_density_of_states_mass_mₑ": 8.8, "effective_density_of_valence_states_at_300_K_per_cm3": 6.6e+20, "distance_to_the_next_valence_band_of_its_spin_eV": 0.0}, "structure": {"cell": {"a": 9.771, "b": 7.626, "c": 6.955, "beta": 91.43}, "sites": [["Ag", "2a", 0, 0, 0], ["Mn", "2c", 0, 0, 0.5], ["H", "4i", 0.2802, 0, 0.8002], ["Cl", "4i", 0.2325, 0, 0.5016], ["Cl", "4i", 0.2951, 0, 0.9891], ["Cl", "8j", 0.0025, 0.2144, 0.7317]], "relaxed_in": "r²SCAN+U+rVV10 (U = 1.7 eV on Mn)", "starting_structure": "a calculated one from the Alexandria database"}, "ground_state": {"method": "r²SCAN+U+rVV10", "program": "dft", "energy_above_hull_meV_per_atom": 32, "magnetic_order": "antiferromagnetic"}, "notes_on_the_results": {"notes": ["Electrons: 1.07 mₑ along c, 46.8 along b and 180 along a, with a harmonic mean of 3.11. Their density-of-states mass, with all bands and valleys, is 10.6 mₑ. At the edge's own wavevector, the next band of its spin lies 0.34 eV higher. Among the states within 0.1 eV of the edge, that vertical distance falls to about 0.25 eV.", "The gap of these bands, 0.60 eV, is well under HSE06's, 1.60, but HSE06 can overstate the gaps of such compounds, so either may be the nearer.", "The real crystal may be a metal, without these band edges.", "The magnetic cell is twice as large as the crystal's primitive cell. That folds the bands, so the next band can be the same one, brought from another wavevector.", "The remaining notes are on the crystal's structure and ground state.", "The crystal's relaxation began in space group P-1 with 12 atoms in the primitive cell, and ended within 0.03 Å of the higher symmetry of space group C2/m.", "The crystal has moments on Ag, which has no U, and in our tests on such compounds the gap in r²SCAN+U+rVV10 was typically a third of HSE06's."], "on_the_method": {"known_error": "We have no test on magnets or on bands as narrow as its electrons' and holes', whose masses depend strongly on the functional and the U, and whose real carriers often hop as small polarons."}}, "run_times": {"this_property": ["r²SCAN+U+rVV10 single point with band energies, 6 runs (24 atoms, 84 k-points, spin-polarised): from 47 s (bands at 2 k-points) to 8.3 min (bands at 320 k-points) on 16 vCPUs (Intel Xeon), summing to 23 min.", "BoltzTraP2, band interpolation and Boltzmann transport (24 atoms, 22 bands, 580 irreducible k-points): 7 s on 4 vCPUs (AMD EPYC).", "Together these used 6.1 vCPU-hours."]}}